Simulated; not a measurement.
{"formula": "Y11Zn4Al9", "space_group": "Cmmm", "property": "electric field gradients and quadrupole couplings", "method": {"name": "r²SCAN", "program": "dft", "known_error": "In our tests on 74 crystals, 83 quadrupole couplings of various elements lay typically 10% from the measured ones, and within 25% four times in five, though small ones can be far off."}, "notes": ["The gradients are for atoms at rest. Vzz is the tensor's principal value of largest size. A coupling is the size of eQVzz/h, for the isotope's tabulated quadrupole moment Q (Stone, IAEA, INDC(NDS)-0833, 2021). A site's number counts its element's sites in the structure's order."], "caution": "Some of these results are doubtful; see the notes after them.", "structure": {"cell": {"a": 14.083, "b": 21.197, "c": 3.628}, "sites": [["Y", "2a", 0, 0, 0], ["Y", "4g", 0.3031, 0, 0], ["Y", "4i", 0, 0.1629, 0], ["Y", "4i", 0, 0.3693, 0], ["Y", "8p", 0.2326, 0.176, 0], ["Zn", "8q", 0.1541, 0.3982, 0.5], ["Al", "2c", 0.5, 0, 0.5], ["Al", "8q", 0.1016, 0.2676, 0.5], ["Al", "8q", 0.1472, 0.0702, 0.5]], "relaxed_in": "r²SCAN", "starting_structure": "a calculated one from the Alexandria database"}, "values": {"sites": {"Y1": {"Vzz_1e21_V_per_m2": 4.35, "asymmetry": 0.88}, "Y2": {"Vzz_1e21_V_per_m2": 5.95, "asymmetry": 0.5}, "Y3": {"Vzz_1e21_V_per_m2": 3.29, "asymmetry": 0.04}, "Y4": {"Vzz_1e21_V_per_m2": 5.65, "asymmetry": 0.61}, "Y5": {"Vzz_1e21_V_per_m2": 5.44, "asymmetry": 0.14}, "Zn": {"Vzz_1e21_V_per_m2": -0.58, "asymmetry": 0.95, "isotope": "67Zn", "quadrupole_coupling_size_MHz": 1.72, "highest_NQR_line_MHz": 0.459}, "Al1": {"Vzz_1e21_V_per_m2": 0.39, "asymmetry": 0.12, "Vzz_axis": "along c", "isotope": "27Al", "quadrupole_coupling_size_MHz": 1.38, "highest_NQR_line_MHz": 0.414}, "Al2": {"Vzz_1e21_V_per_m2": 1.32, "asymmetry": 0.5, "Vzz_axis": "along c", "isotope": "27Al", "quadrupole_coupling_size_MHz": 4.69, "highest_NQR_line_MHz": 1.35}, "Al3": {"Vzz_1e21_V_per_m2": 0.97, "asymmetry": 0.67, "Vzz_axis": "along c", "isotope": "27Al", "quadrupole_coupling_size_MHz": 3.43, "highest_NQR_line_MHz": 0.958}}}, "ground_state": {"method": "r²SCAN", "program": "dft", "energy_above_hull_meV_per_atom": 50, "magnetic_order": "none"}, "notes_on_the_results": {"notes": ["By Löwdin's projections, Al1's p orbital along the axis of Vzz holds 0.79 electrons, and the two across it 0.92 each on average; Al2's p orbital along the axis of Vzz holds 0.76 electrons, and the two across it 0.87 each on average; Al3's p orbital along the axis of Vzz holds 0.77 electrons, and the two across it 0.85 each on average. These counts move charge from anions to cations, so they compare only between sites with like neighbours, and to about 0.03 electron. In our tests an imbalance of under 0.2 electron followed the gradient poorly.", "At Y1, Y2, Y3, Y4, Y5 and Zn, a coarser mesh of k-points may change the gradient by up to a quarter, or by 0.04 × 10²¹ V/m² where it is small.", "Where the asymmetry is near 1, Vzz's sign and axis say little."]}, "run_times": {"this_property": ["r²SCAN single point with electric field gradients, 2 runs (24 atoms): 16 s (168 k-points) and 31 s (360 k-points) on 16 vCPUs (AMD EPYC).", "r²SCAN single point (24 atoms, 168 k-points): 22 s on 16 vCPUs (AMD EPYC).", "Together these used 18 vCPU-minutes."]}}